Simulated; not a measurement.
{"formula": "Na2Ag2HgCl6", "space_group": "C2/m", "property": "spin–orbit splittings at the band edges", "method": {"name": "r²SCAN with spin–orbit coupling", "program": "dft", "known_error": "In our tests on 11 semiconductors with no atom heavier than tellurium, r²SCAN's split-off energies were typically 5% under the measured ones (in Carrier and Wei, arXiv:cond-mat/0403409), while its gaps are usually too narrow, and its spin splittings have had only one test against measurement (Sakano et al., arXiv:1205.3005)."}, "notes": ["The bands, and so the gap, were made self-consistent with spin–orbit coupling, with no atom moved.", "The crystal has an inversion, which with time reversal keeps every level twofold, so no band's spins are split.", "Coordinates of k are in the reciprocal axes of the conventional cell.", "The remaining notes are on the crystal's structure and ground state.", "r²SCAN+rVV10 puts Cu's and Ag's filled d levels too high, so such a compound's gap is typically 1 to 2 eV too narrow, and can close."], "structure": {"cell": {"a": 6.768, "b": 11.826, "c": 6.648, "beta": 108.89}, "sites": [["Na", "4g", 0, 0.3346, 0], ["Ag", "4h", 0, 0.1724, 0.5], ["Hg", "2a", 0, 0, 0], ["Cl", "4i", 0.2356, 0, 0.7594], ["Cl", "8j", 0.2408, 0.167, 0.2491]], "relaxed_in": "r²SCAN+rVV10", "starting_structure": "a calculated one from the Alexandria database"}, "values": {"r²SCAN_gap_without_the_coupling_eV": 1.99, "r²SCAN_gap_with_the_coupling_eV": 1.97, "valence_top_at": "near k = (0.45, 0, 0.31)", "conduction_bottom_at": "Γ", "valence_spin_splitting_meV": 0, "valence_spin_splitting_coefficient_α_eV_Å": 0, "conduction_spin_splitting_meV": 0, "conduction_spin_splitting_coefficient_α_eV_Å": 0}, "ground_state": {"method": "r²SCAN+rVV10", "program": "dft", "energy_above_hull_meV_per_atom": 19, "magnetic_order": "none"}, "notes_on_the_results": {"notes": ["Without the coupling, neither edge is a threefold level that lies clear of the other bands, so no split-off energy is given."]}, "run_times": {"this_property": ["r²SCAN single point, 2 runs (11 atoms): 8 s (36 k-points) and 20 s (180 k-points) on 4 vCPUs (Intel Xeon).", "r²SCAN single point with band energies (11 atoms, 36 k-points, bands at 98 k-points): 6 s on 16 vCPUs (Intel Xeon).", "r²SCAN single point with band energies, 2 runs (11 atoms, 36 k-points): 11 s (bands at 17 k-points) and 14 s (bands at 35 k-points) on 4 vCPUs (Intel Xeon).", "r²SCAN+SOC single point with band energies (11 atoms, 36 k-points, with a search for the band edges over many further k-points): 7 s on 16 vCPUs (AMD EPYC).", "Together these used 7.0 vCPU-minutes."]}}